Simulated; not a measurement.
{"formula": "YBi2O4F", "space_group": "P4/mmm", "property": "refractive index and optical absorption", "method": {"name": "r²SCAN by independent particles, moved to HSE06's gap, without excitons, local fields, phonons or spin–orbit coupling", "program": "dft", "known_error": "In our tests on 54 crystals with direct gaps over 1.2 eV, it missed the refractive index measured below the gap by 3% on average, while Abbe numbers were about a quarter too high, and absorption near the edge was often only half the measured."}, "notes": ["If p, d or f levels of Bi form a band edge, spin–orbit coupling mixes them, which can shrink the spread between polarisations.", "The onsets share the error of HSE06's gap. In our tests on 150 semiconductors to which it gave 1 to 4 eV, HSE06 missed the measured gap by 0.3 eV on average, and was up to about 1 eV too narrow in ionic ones.", "The remaining notes are on the crystal's structure and ground state.", "The gap in r²SCAN is typically 20 to 30% too narrow, by our tests.", "With spin–orbit coupling a gap in r²SCAN is usually too narrow, so it needn't be nearer the real one than the gap without."], "caution": "Some of these results are doubtful; see the notes after them.", "values": {"refractive_index_at_long_wavelengths": 2.15, "electronic_permittivity": 4.63, "refractive_index_at_589_nm": 2.24, "refractive_index_at_589_nm_by_polarisation": {"across c": 2.22, "along c": 2.29}, "birefringence_at_long_wavelengths": 0.015, "birefringence_at_589_nm": 0.068, "abbe_number": null, "onset_of_direct_absorption_at_1_per_μm_eV": 2.6, "onset_above_band_gap_eV": 0.29, "onset_of_direct_absorption_at_10_per_μm_eV": 4.3, "direct_absorption_at_589_nm_per_μm": 0, "efficiency_of_an_ideal_solar_cell_0.5_μm_thick_by_direct_absorption_percent": 8.8}, "structure": {"cell": {"a": 3.803, "c": 8.534}, "sites": [["Y", "1a", 0, 0, 0], ["Bi", "2h", 0.5, 0.5, 0.2951], ["O", "4i", 0, 0.5, 0.163], ["F", "1b", 0, 0, 0.5]], "relaxed_in": "r²SCAN", "starting_structure": "a calculated one from the Open Quantum Materials Database"}, "ground_state": {"method": "r²SCAN", "program": "dft", "energy_above_hull_meV_per_atom": 30, "magnetic_order": "none"}, "notes_on_the_results": {"notes": ["Every transition is moved up by 0.64 eV, which makes the least direct gap 2.54 eV, as in HSE06. The band gap in HSE06 is 2.31 eV, and without phonons nothing is absorbed between the two.", "The transition across r²SCAN's least direct gap, at Γ, is allowed: its Kane energy 2|p|²/m is 1.42 eV, as a mean over polarisations (0.00 across c and 4.3 along c).", "Some polarisation reaches 1 per μm at 2.55 eV, and at 3.06 eV all of them do, a spread of 0.52 eV. By axis, it is first reached at 3.06 eV across c and 2.55 eV along c.", "Up to 10 eV, the mean ε₂, smoothed, has peaks of 6.8 at 6.5 eV and 8.0 at 7.7 eV.", "The mean index rises by 0.1188 from 656 to 486 nm, for an Abbe number of 10.5, which doesn't count, since the crystal absorbs at or near those wavelengths.", "Sunlight (AM1.5G) offers 8.8 mA/cm² above the band gap of 2.31 eV, of which a film 500 nm thick on a mirror, with no reflection at its front, absorbs 4.8 by direct transitions. With only the radiative loss of a perfect absorber with that gap, a film's efficiency would be 8.8%.", "Spin–orbit coupling, which is left out, narrows the least direct gap by 0.16 eV, and may move the onsets by as much."]}, "run_times": {"this_property": ["HSE06 single point with band energies (8 atoms, 72 k-points, bands at 2 k-points): 10 s on 16 vCPUs (AMD EPYC).", "r²SCAN single point with independent-particle optics, 2 runs (8 atoms, 128 k-points): 10 s (1 k-point for the optics, 18 empty bands) and 1.7 min (32 empty bands) on 4 vCPUs (AMD EPYC).", "Together these used 10 vCPU-minutes."]}}